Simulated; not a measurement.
{"formula": "KPrS2", "space_group": "R-3m", "property": "phonon spectrum", "method": {"name": "harmonic phonons by finite displacements in r²SCAN+rVV10", "program": "Our DFT code for the forces and phonopy 4.13 for the interpolation, with our own scripts for the force constants and sums", "known_error": "In our tests of r²SCAN on insulators without moments, the highest optical frequency at Γ, without any longitudinal shift, was typically 1.3% from the measured one (91 crystals) and the entropy at 298 K 1.2% (62), with nine in ten within about 6 and 4%, but one soft polar mode was 30% too low."}, "notes": ["The force constants are from frozen waves at 8 distinct wavevectors, on a superlattice that is at least 16 Å across.", "The LO–TO splitting is from Born charges and ε∞ found by perturbation theory in our DFT code with r²SCAN.", "The optical frequencies at Γ are without the shift of the longitudinal modes.", "The sums over the modes are given whether or not the crystal survives to each temperature, and leave out anharmonicity and thermal expansion.", "The sums also lack the part of the 4f electrons that are held in the core.", "An instability between the calculated wavevectors could be missed, as could a weak one to a uniform strain.", "The Debye temperature is that of a Debye spectrum with the same mean frequency, and can lie far from the usual one, which rests on the sound waves.", "The dispersion's lines are in the reciprocal axes of the conventional cell, and run from Γ up to the wave that doubles the primitive cell. A point with * is interpolated, which is least sure for the lowest branches, and can make a real mode imaginary. At ζ = 0 the longitudinal modes have their shift for that direction.", "Wavevectors q are in the reciprocal axes of the conventional cell.", "Our tests of these vibrations against measurement had no crystal with a partly filled 4f shell in the core.", "The remaining notes are on the crystal's structure and ground state.", "Pr is calculated as trivalent, with its 4f electrons held in the core, so their moment and levels are left out. Its PAW file is pslibrary's, regenerated with an added f projector that was set by agreement with VASP.", "The gap in r²SCAN+rVV10 is usually too narrow, but the 4f levels that are left out, above all Pr's and Tb's, can really lie inside a wide gap, and make the real one narrower still."], "caution": "The crystal's structure or ground state is in some doubt; see the notes after the results.", "values": {"has_imaginary_modes": false, "highest_frequency_cm-1": 295, "optical_frequencies_at_gamma_cm-1": [102, 102, 162, 174, 174, 209, 209, 229, 259], "highest_longitudinal_frequency_at_gamma_cm-1": 295, "frequencies_at_zone_boundary_cm-1": {"q = (0, 0, 3/2)": [44, 44, 71, 95, 95, 150, 170, 170, 212, 212, 274, 281], "q = (0, 1/2, 1)": [70, 82, 104, 114, 136, 167, 191, 204, 208, 210, 228, 267], "q = (1/2, 0, 1/2)": [81, 84, 104, 135, 137, 143, 187, 208, 214, 217, 222, 266]}, "dispersion_cm-1": {"(ζ, 0, 0)": {"ζ = 0": [0, 0, 0, 102, 103, 162, 174, 209, 209, 229, 259, 295], "ζ = 3/8*": [78, 79, 104, 123, 138, 140, 184, 204, 209, 222, 231, 273], "ζ = 3/4": [52, 59, 95, 103, 128, 153, 185, 202, 206, 224, 247, 269], "ζ = 9/8*": [50, 51, 69, 97, 106, 152, 174, 206, 207, 210, 263, 279], "ζ = 3/2": [70, 82, 104, 114, 136, 167, 191, 204, 208, 210, 228, 267]}, "(ζ, ζ, 0)": {"ζ = 0": [0, 0, 0, 102, 103, 162, 174, 209, 209, 229, 259, 295], "ζ = 1/6*": [61, 75, 109, 110, 121, 145, 190, 202, 207, 225, 240, 277], "ζ = 1/4": [77, 97, 115, 119, 136, 147, 198, 202, 213, 223, 224, 263], "ζ = 1/3*": [78, 113, 114, 133, 140, 140, 200, 206, 206, 223, 224, 260], "ζ = 1/2": [70, 82, 104, 114, 136, 167, 191, 204, 208, 210, 228, 267]}, "(0, 0, ζ)": {"ζ = 0": [0, 0, 0, 102, 102, 174, 174, 178, 209, 209, 259, 288], "ζ = 3/8*": [16, 16, 24, 101, 101, 174, 174, 174, 209, 209, 262, 287], "ζ = 3/4*": [30, 30, 47, 99, 99, 165, 172, 172, 210, 210, 266, 285], "ζ = 9/8*": [40, 40, 64, 96, 96, 155, 171, 171, 211, 211, 271, 282], "ζ = 3/2": [44, 44, 71, 95, 95, 150, 170, 170, 212, 212, 274, 281]}}, "density_of_states": {"bin_width_cm-1": 20, "percent_of_modes": [0, 1, 3, 9, 5, 14, 9, 8, 2, 9, 20, 10, 2, 8, 1]}, "mean_frequency_cm-1": 164, "mean_frequency_by_element_cm-1": {"K": 125, "Pr": 112, "S": 209}, "debye_temperature_of_the_mean_frequency_K": 314, "widest_gap_cm-1": 0, "zero_point_energy_meV_per_atom": 30.5, "vibrational_free_energy_meV_per_atom": {"50 K": 30, "100 K": 26, "200 K": 7, "298 K": -23, "600 K": -159, "1000 K": -398}, "vibrational_entropy_J_per_K_mol_atoms": {"50 K": 3.4, "100 K": 11.4, "200 K": 24.8, "298 K": 33.9, "600 K": 50.8, "1000 K": 63.4}, "isochoric_heat_capacity_J_per_K_mol_atoms": {"50 K": 7.2, "100 K": 16.0, "200 K": 22.0, "298 K": 23.5, "600 K": 24.6, "1000 K": 24.8}, "isochoric_specific_heat_at_298_K_J_per_g_K": 0.385, "mean_on_site_force_constant_N_per_m": {"K": 38, "Pr": 129, "S": 87}, "rms_displacement_along_one_axis_at_298_K_Å": {"K": 0.123, "Pr": 0.089, "S": 0.096}, "rms_displacement_along_one_axis_at_0_K_Å": {"K": 0.061, "Pr": 0.036, "S": 0.053}, "rms_displacement_by_axis_at_298_K_Å": {"K": {"c": 0.112, "perpendicular to c": 0.128}, "Pr": {"c": 0.102, "perpendicular to c": 0.082}, "S": {"c": 0.099, "perpendicular to c": 0.094}}}, "structure": {"cell": {"a": 4.206, "c": 21.872}, "sites": [["K", "3a", 0, 0, 0], ["Pr", "3b", 0, 0, 0.5], ["S", "6c", 0, 0, 0.2375]], "relaxed_in": "r²SCAN+rVV10", "starting_structure": "a measured one from the Crystallography Open Database"}, "ground_state": {"method": "r²SCAN+rVV10", "program": "our DFT code", "energy_above_hull_meV_per_atom": 0, "magnetic_order_without_4f_moments": "none"}, "notes_on_the_results": {"notes": ["The zone's boundary is listed only where a wave doubles the cell. The softest mode there has 78% of its kinetic energy on Pr and 22% on S, and moves the atoms mostly perpendicular to c. Pr moves furthest.", "The spectrum has no gap wider than 6 cm⁻¹.", "The remaining notes are on the crystal's structure and ground state.", "Learned potentials relaxed some other structures of this formula and put them higher, and DFT didn't calculate them, so one may still be lower."]}, "run_times": {"this_property": ["Our DFT code, r²SCAN+rVV10 single point, 7 runs (4 atoms, 256 k-points): 11 to 20 s each on 4 vCPUs (AMD EPYC), summing to 2.1 min.", "Our DFT code, r²SCAN+rVV10 single point, 27 runs: from 7 s (8 atoms, 128 k-points) to 20 s (16 atoms, 64 k-points) on 16 vCPUs, summing to 5.8 min.", "Our DFT code, r²SCAN DFPT permittivity and Born charges with their ground state (4 atoms, 196 k-points, 256-point k-mesh for the field's response in a reduced basis, 672-point k-mesh for the sum of the electric susceptibility): 2.2 min on 4 vCPUs (AMD EPYC).", "phonopy, phonon spectrum and thermal properties from given force constants (4 atoms): 2 s on 4 vCPUs (AMD EPYC).", "phonopy, phonon density of states from given force constants (4 atoms): 2 s on 4 vCPUs (AMD EPYC).", "phonopy, phonon dispersion from given force constants (4 atoms): 2 s on 4 vCPUs (AMD EPYC).", "Together these used 1.9 vCPU-hours."]}}